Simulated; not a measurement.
{"formula": "Ag2Se", "space_group": "P2_12_12_1", "property": "Seebeck coefficient against doping and temperature", "of": {"carriers": "electrons"}, "method": {"name": "Boltzmann equation at a constant relaxation time, on r²SCAN's bands with spin–orbit coupling", "program": "The DFT code and BoltzTraP2 26.3.1", "known_error": "In our tests on six undoped semimetals at 300 K, it had the wrong sign in four, and missed the measured coefficients by 9 to 177 μV/K. In later tests with the DFT code on ScAs and WSi₂, whose bands overlap by over 1 eV, it had the right signs, and missed their small coefficients by up to 7 μV/K. In our tests on 18 doped crystals with gaps under 1 eV in r²SCAN, it missed 76 measured coefficients by 24 μV/K in the median, and nine in ten by under 100."}, "notes": ["BoltzTraP2 interpolated the bands from 289 k-points that symmetry leaves distinct, and misses further points near the edges by about 2 meV.", "Each mass is that of one parabolic band with as many electrons and the same conductivity or Seebeck coefficient. Those are of the electrons alone, and count the undoped crystal's own among them.", "The values without an axis are for grains of all orientations side by side.", "While one sign of carrier conducts, the coefficient depends on how the relaxation time changes with energy, and not on its length. The second set of values has scattering in proportion to the density of states, which in doped crystals missed measurements by more, nearly always falling short, and sometimes had the wrong sign. Among undoped semimetals it had the measured sign in CoSi, NbP, NbAs, TaAs and ScAs, but on r²SCAN's bands not in Fe₂VAl.", "Doping only moves the Fermi level in the static crystal's bands, which is crude at 10²¹ per cm³. Phonon drag and polarons are left out, and whether the crystal can be so doped or so heated isn't calculated.", "The remaining notes are on the crystal's structure and ground state.", "r²SCAN puts Cu's and Ag's filled d levels too high, so such a compound's gap is typically 0.6 to 1.1 eV too narrow, and can close."], "caution": "Some of these results are doubtful; see the notes after them.", "structure": {"cell": {"a": 4.441, "b": 7.067, "c": 7.691}, "sites": [["Ag", "4a", 0.0204, 0.2313, 0.3757], ["Ag", "4a", 0.1861, 0.6181, 0.5564], ["Se", "4a", 0.1209, 0.9931, 0.6618]], "relaxed_in": "r²SCAN", "starting_structure": "a measured one from the Crystallography Open Database"}, "values": {"net_doping_per_cm3": [1e+18, 1e+19, 1e+20, 1e+21], "seebeck_coefficient_microvolt_per_K": {"300 K": [-30, -45, -26, null], "600 K": [-36, -45, -51, null], "900 K": [-38, -43, -64, null]}, "seebeck_coefficient_with_scattering_by_density_of_states_microvolt_per_K": {"300 K": [-108, -93, -9, null], "600 K": [-87, -80, -21, null], "900 K": [-72, -69, -34, null]}, "seebeck_coefficient_by_axis_microvolt_per_K": {"a": {"300 K": [49, 15, -32, null], "600 K": [23, 5, -59, null], "900 K": [0, -10, -67, null]}, "b": {"300 K": [-68, -73, -24, null], "600 K": [-52, -59, -49, null], "900 K": [-41, -45, -62, null]}, "c": {"300 K": [-52, -56, -24, null], "600 K": [-62, -64, -48, null], "900 K": [-64, -66, -65, null]}}, "conductivity_over_relaxation_time_1e18_per_ohm_m_s": {"300 K": [3.0, 3.3, 12, null], "600 K": [5.4, 5.7, 12, null], "900 K": [8.3, 8.5, 13, null]}, "conductivity_over_relaxation_time_by_axis_1e18_per_ohm_m_s": {"a": {"300 K": [2.4, 2.4, 8.7, null], "600 K": [4.2, 4.3, 8.7, null], "900 K": [6.6, 6.7, 9.5, null]}, "b": {"300 K": [3.1, 3.6, 14, null], "600 K": [6.1, 6.5, 14, null], "900 K": [9.7, 9.9, 15, null]}, "c": {"300 K": [3.6, 4.0, 13, null], "600 K": [5.9, 6.3, 13, null], "900 K": [8.7, 9.0, 14, null]}}, "undoped_seebeck_coefficient_microvolt_per_K": {"300 K": -28, "600 K": -35, "900 K": -37}, "undoped_seebeck_coefficient_with_scattering_by_density_of_states_microvolt_per_K": {"300 K": -110, "600 K": -87, "900 K": -73}, "undoped_seebeck_coefficient_by_axis_microvolt_per_K": {"a": {"300 K": 52, "600 K": 25, "900 K": 1}, "b": {"300 K": -67, "600 K": -52, "900 K": -40}, "c": {"300 K": -51, "600 K": -62, "900 K": -64}}, "undoped_conductivity_over_relaxation_time_1e18_per_ohm_m_s": {"300 K": 3.0, "600 K": 5.4, "900 K": 8.3}, "undoped_conductivity_over_relaxation_time_by_axis_1e18_per_ohm_m_s": {"a": {"300 K": 2.5, "600 K": 4.2, "900 K": 6.6}, "b": {"300 K": 3.0, "600 K": 6.1, "900 K": 9.6}, "c": {"300 K": 3.5, "600 K": 5.9, "900 K": 8.7}}, "undoped_carriers_of_each_sign_per_cm3": {"300 K": 1.5e+19, "600 K": 3.2e+19, "900 K": 5.6e+19}, "fermi_level_above_the_conduction_band_bottom_eV": {"300 K": [0.1, 0.11, 0.34, null], "600 K": [0.14, 0.16, 0.33, null], "900 K": [0.2, 0.21, 0.34, null]}, "conductivity_mass_in_electron_masses": {"300 K": [0.18, 0.18, 0.23, null], "600 K": [0.2, 0.2, 0.24, null], "900 K": [0.22, 0.22, 0.25, null]}, "seebeck_mass_in_electron_masses": {"300 K": [0.23, 0.23, 0.19, null], "600 K": [0.2, 0.2, 0.19, null], "900 K": [0.2, 0.2, 0.2, null]}, "highest_power_factor_over_relaxation_time_1e10_W_per_m_K2_s": {"300 K": 1.3, "600 K": 3.2, "900 K": 5.6}, "doping_at_that_power_factor_per_cm3": {"300 K": 3e+19, "600 K": 8e+19, "900 K": 2e+20}, "seebeck_coefficient_at_that_power_factor_microvolt_per_K": {"300 K": -52, "600 K": -57, "900 K": -59}, "overlap_of_these_bands_eV": 0.08}, "ground_state": {"method": "r²SCAN", "program": "dft", "energy_above_hull_meV_per_atom": 0, "magnetic_order": "none"}, "notes_on_the_results": {"notes": ["The undoped crystal's own electrons and holes change the coefficient by 10 μV/K or more up to 10¹⁹ per cm³ at 300 K, up to 10¹⁹ at 600 K and up to 10²⁰ at 900 K, and the second set's often at heavier doping and lower temperature too. Those values hang on the overlap, and on giving electrons and holes the same relaxation time. r²SCAN can close a real gap. HSE06 gives these bands no gap.", "The bands have an overlap of 0.08 eV, against an overlap of 0.10 eV without spin–orbit coupling. A narrow gap or an overlap can change much with the method, and these results with it.", "Within 0.3 eV of their bottom, the conduction bands have minima at a point near k = (0.07, 0, 0) (2 valleys, in one spin–orbit branch) and at a point near k = (0.06, 0, 0) (2 valleys, in one spin–orbit branch, 0.02 eV higher). Here k is in the reciprocal axes of the conventional cell. Valleys with a barrier of under 15 meV between them count as one. Where the coupling parts the spins, a valley that is named for a point may lie beside it.", "If the real crystal has a gap, even HSE06 may leave it too narrow or closed, since the structure was relaxed without one, which can move the bonds that set it.", "The undoped values hang on the overlap, and the coefficient above all on the assumption that electrons and holes have the same relaxation time.", "A null Seebeck coefficient at one doping is where the Fermi level would lie over 0.5 eV beyond the overlap, which wasn't calculated.", "The highest power factor is sought among the dopings of 10¹⁷ to 10²¹ per cm³ that give the coefficient the carriers' own sign, and leave the Fermi level within 0.5 eV of the overlap. At 300, 600 and 900 K its coefficient is under 100 μV/K in size, so the carriers' own conduction of heat would leave a poor thermoelectric."]}, "run_times": {"this_property": ["r²SCAN+SOC single point with band energies, 4 runs (12 atoms, 224 k-points): from 56 s (bands at 40 k-points) to 83 s (bands at 108 k-points) on 16 vCPUs (AMD EPYC), summing to 4.5 min.", "BoltzTraP2, band interpolation and Boltzmann transport (12 atoms, 16 bands, 289 irreducible k-points): 14 s on 4 vCPUs (AMD EPYC).", "BoltzTraP2, band interpolation and search for valleys (12 atoms, 16 bands, 289 irreducible k-points): 11 s on 4 vCPUs (AMD EPYC).", "Together these used 74 vCPU-minutes."]}}